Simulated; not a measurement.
{"formula": "CoPdO2", "space_group": "R-3m", "property": "core-level binding energy in X-ray photoemission", "of": {"line": "Co 2p3/2"}, "method": {"name": "r²SCAN+U (U = 2.3 eV on Co) without the valence electrons' spin–orbit coupling, with a core electron lifted to the Fermi level on one atom in a supercell of 64 atoms, and the valence electrons relaxed (ΔSCF)", "program": "dft", "known_error": "We have set no line with a U against a measurement. Without one, r²SCAN's own energies in crystals with a gap were usually too high, by up to 1.3 eV for a 1s line and 3.8 for others."}, "notes": ["The energies are the calculation's own, with no measured line to set their scale. In the supercell, the DFT code's search for a lower state of the electrons was off. Satellites, vibrations and surfaces are left out."], "caution": "The crystal's structure or ground state is in some doubt; see the notes after the results.", "structure": {"cell": {"a": 2.829, "c": 17.764}, "sites": [["Co", "3a", 0, 0, 0], ["Pd", "3b", 0, 0, 0.5], ["O", "6c", 0, 0, 0.3877]], "relaxed_in": "r²SCAN+U (U = 2.3 eV on Co)", "starting_structure": "a calculated one from the Materials Project"}, "values": {"binding_energy_from_the_fermi_level_eV": 781.34, "counted_from": "the Fermi level"}, "ground_state": {"method": "r²SCAN+U", "program": "dft", "energy_above_hull_meV_per_atom": 0, "magnetic_order": "none"}, "notes_on_the_results": {"notes": ["The same calculation in plain r²SCAN gives 781.76 eV.", "The energies include +0.06 eV, by which a finer search of the k-points moves their zero in the ground state's own functional.", "The remaining notes are on the crystal's structure and ground state.", "The crystal comes out as a metal with its U, which suits insulators: a U favours moments, and an order of charges or orbitals that would open a gap can be missed."]}, "run_times": {"this_property": ["r²SCAN+U single point (4 atoms, 800 k-points): 6 s on 4 vCPUs (AMD EPYC).", "r²SCAN+U ΔSCF core-level binding energy from a ground state and a spin-polarised core-hole run (64 atoms, 50 k-points): 2.6 min on 16 vCPUs (AMD EPYC).", "r²SCAN single point (4 atoms, 800 k-points): 5 s on 4 vCPUs (AMD EPYC).", "r²SCAN ΔSCF core-level binding energy from a ground state and a spin-polarised core-hole run (64 atoms, 50 k-points): 2.5 min on 16 vCPUs (AMD EPYC).", "Together these used 82 vCPU-minutes."]}}